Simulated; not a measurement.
{"material": "amorphous SiO₂/largely crystalline HfO₂ with an oxide layer of 75% Tm and 25% Po", "family": "dipole layers between amorphous silica and largely crystalline hafnia", "design": {"dopant": "Po", "codopant": "Tm", "share": 75}, "added_cations_1e14_per_cm2": {"Po": 1.81, "Tm": 5.44}, "method": "Learned potentials made this structure. NEP89 quenched the two films, and PET-MAD relaxed them, and then, with every mass set to 25 u, melted the middle of the stack at 5000 K, held it at 3200 K for 4.5 ps, cooled it to 1400 K in 9 ps and then to 100 K, and relaxed it. r²SCAN in our DFT code at 500 eV (PAW, Γ point, dipole correction) then relaxed it for up to 12 steps, towards 0.12 eV/Å. Atoms tagged 0 stayed where the potentials put them, and those tagged 2 moved as one body. The undoped stacks' and crystalline oxides' values were calculated beforehand in our DFT code, with the same PAW files. A threshold shift is the vacuum step of a blank, which is the same stack with a layer of HfO₂, less this stack's. The learned potential is poor for open 4f shells, so it melted Lu in place of Tm, and only the DFT relaxation tells the two apart. There Tm is trivalent, with its 4f electrons held in the core, so their levels are left out of the gap.", "check_against_measurements": "This method missed its check: for six elements, differences between mean shifts were 0.32 V off, where 0.25 was allowed and predicting no change gives 0.44. That supports a large change's direction, and not its size. The other quantities are unchecked. No measured shift was compared for Po. No measured shift was compared for Tm.", "limits": "There is no silicon channel, gate metal or fixed charge, and the layer was put at the interface by hand. The potentials have no explicit long-range electrostatics. PET-MAD's energies favour large dipoles more than r²SCAN's do, so it probably exaggerates differences between layers. The slab's free faces can set its gap. The melt's height is fixed by an assumed volume for each oxide, which the added thickness mostly repeats.", "note": "This is one small glass. Its step scatters from glass to glass by 0.6 to 1.2 V, depending on the layer, so only the mean of many is a prediction. A state's shares are as our DFT code divides it among the atoms, and another division would give other shares.", "caution": "Some of these results are doubtful; see the notes after them.", "zero_of_the_shifts": "The blank only adds HfO₂ to HfO₂, which should shift nothing, yet its vacuum step lies 0.26 ± 0.05 V from that of the stack with no layer, for an unknown cause. So the zero of these shifts is unsure by about that much, and those from the blank were mostly more negative than the measured ones.", "threshold_shift_of_all_cells_V": {"mean": -0.529, "standard_error": 0.073, "cells": 125, "mean_from_the_stack_with_no_layer": -0.262}, "r2SCAN": {"vacuum_step_hafnia_less_silica_eV": -1.08, "slab_gap_eV": 3.041, "highest_filled_state_shares": {"O": 0.96, "Si": 0.0, "Hf": 0.04, "Tm": 0.0, "Po": 0.0}, "lowest_empty_state_shares": {"O": 0.46, "Si": 0.01, "Hf": 0.01, "Tm": 0.04, "Po": 0.48}, "threshold_shift_V": -0.58, "largest_force_left_eV_per_angstrom": 0.074, "dopants": {"Po": {"effective_coordination_number": 3.27, "oxygen_bond_angstrom": 2.026, "share_of_its_oxygens_on_Si": 0.29, "share_of_its_oxygens_on_Hf": 0.43}, "Tm": {"effective_coordination_number": 5.21, "oxygen_bond_angstrom": 2.199, "share_of_its_oxygens_on_Si": 0.48, "share_of_its_oxygens_on_Hf": 0.59}}, "Si_O_Si_bridges": 36, "oxygens_on_one_Si": 24, "O_O_bonds": 0}, "structure_from_the_learned_potentials": {"cell_angstrom": [10.5, 10.5, 29.0], "elements": "O O O O O O Si O O O O Si O Si O O O O O O Si Si O O O Si O O Si Si O O Si O O O Si Si O O O Si O Si O Si O O O O O Si Si Si O O Si Si O Si O Si O Si O O O Si O O O Si O Hf Hf O O Hf O Hf Hf O O Hf O O Hf O O O O O Hf Hf Hf O O O O O O Hf O Hf O O O Hf O Hf O Hf Hf Hf O O Hf O O O O O O Hf O O O O O O O O Hf O O O Hf Hf O O Hf Hf O O Tm O Tm O O O Tm O Tm O O O Po Tm Tm O Po O O O O", "tags": "011100101001001010101011100101000010110010110100011001110010010011011101122211221122222221111111222122221222111221111121211112221121122121222111111111111111111111111", "positions_angstrom": [[5.513, 0.102, 5.348], [9.472, 0.609, 9.569], [10.325, 9.026, 18.161], [6.429, 7.025, 10.037], [1.048, 9.253, 6.111], [4.401, 6.578, 8.236], [4.327, 3.404, 9.479], [0.268, 1.223, 5.306], [2.554, 2.97, 13.986], [9.171, 1.807, 7.293], [7.974, 6.078, 5.178], [9.107, 3.316, 19.191], [6.774, 4.021, 6.157], [9.333, 6.546, 7.92], [8.12, 1.26, 11.756], [2.059, 8.61, 8.425], [1.613, 7.812, 10.788], [5.366, 3.629, 8.238], [9.49, 6.656, 9.48], [2.837, 3.448, 8.798], [5.233, 7.606, 9.186], [8.251, 4.642, 5.957], [0.028, 3.562, 14.662], [7.856, 3.352, 13.336], [8.411, 9.315, 11.482], [6.03, 10.327, 8.362], [4.247, 4.987, 6.194], [6.768, 0.158, 9.788], [10.263, 1.562, 8.445], [2.585, 8.802, 9.926], [8.074, 7.434, 7.365], [4.642, 2.486, 5.939], [9.298, 1.867, 5.672], [9.106, 3.44, 5.235], [4.125, 1.038, 15.077], [2.879, 0.58, 5.847], [8.239, 0.14, 10.549], [9.243, 7.824, 18.285], [4.71, 0.629, 7.821], [7.489, 8.835, 5.251], [4.377, 1.874, 10.13], [4.408, 0.924, 6.231], [10.241, 6.5, 12.02], [3.118, 1.267, 10.982], [7.22, 0.104, 7.308], [1.342, 2.668, 15.056], [5.75, 8.758, 8.124], [9.016, 5.047, 7.346], [2.831, 7.26, 6.29], [1.139, 1.087, 15.175], [2.517, 10.358, 10.432], [1.318, 0.357, 6.227], [1.547, 7.996, 7.017], [1.555, 3.503, 9.797], [5.623, 2.761, 16.761], [1.313, 5.034, 10.266], [7.268, 7.373, 5.932], [4.265, 6.544, 6.614], [8.976, 4.207, 11.162], [5.257, 3.793, 6.626], [1.049, 0.831, 7.764], [6.455, 6.709, 13.746], [5.643, 7.14, 5.972], [7.098, 10.354, 5.696], [4.536, 4.375, 10.762], [4.112, 8.333, 10.137], [0.276, 7.023, 7.3], [3.879, 1.995, 13.823], [5.148, 6.812, 12.852], [0.223, 2.952, 9.096], [8.124, 0.929, 5.034], [1.122, 6.324, 11.218], [5.591, 4.743, 20.306], [0.366, 1.923, 23.535], [0.366, 7.178, 23.533], [5.618, 3.076, 23.957], [8.905, 9.961, 20.271], [5.582, 3.546, 18.651], [9.12, 8.327, 23.958], [9.117, 9.762, 22.429], [0.223, 0.158, 19.664], [5.293, 7.358, 16.805], [2.111, 8.325, 23.959], [7.366, 7.179, 23.538], [7.365, 0.673, 21.949], [3.865, 0.673, 21.946], [2.116, 4.512, 22.436], [5.616, 8.327, 23.966], [9.116, 5.885, 23.907], [3.174, 6.288, 14.907], [7.626, 8.05, 17.916], [9.132, 7.164, 19.742], [3.937, 0.766, 19.752], [0.71, 10.056, 16.399], [7.416, 0.882, 19.759], [1.588, 5.793, 17.388], [7.369, 3.4, 22.142], [3.866, 5.924, 21.951], [0.369, 5.916, 21.954], [8.801, 4.496, 20.259], [0.368, 3.39, 22.144], [3.865, 7.175, 23.538], [5.613, 0.635, 23.903], [2.115, 9.76, 22.428], [5.036, 3.163, 13.618], [0.366, 8.64, 22.135], [2.119, 5.883, 23.908], [5.618, 4.516, 22.432], [3.462, 7.689, 18.793], [5.543, 0.816, 16.488], [7.101, 7.964, 14.62], [5.616, 9.764, 22.434], [9.12, 4.514, 22.435], [7.449, 6.131, 19.905], [5.66, 2.002, 19.928], [0.258, 6.213, 14.742], [2.144, 4.015, 18.394], [5.601, 10.042, 20.295], [2.114, 3.072, 23.964], [9.499, 1.873, 19.839], [3.866, 3.398, 22.147], [3.988, 5.072, 18.098], [2.328, 4.843, 20.205], [4.008, 6.157, 19.94], [1.68, 3.439, 16.451], [9.115, 0.633, 23.902], [3.867, 8.647, 22.149], [0.365, 0.666, 21.95], [10.287, 3.862, 18.194], [3.502, 2.576, 18.821], [7.365, 5.926, 21.954], [8.448, 4.865, 15.656], [7.241, 6.516, 16.507], [9.116, 3.075, 23.962], [5.614, 5.885, 23.906], [5.783, 7.243, 20.014], [7.366, 1.929, 23.531], [3.296, 6.912, 16.935], [7.365, 8.647, 22.147], [2.115, 0.63, 23.9], [3.865, 1.925, 23.532], [10.434, 4.962, 16.382], [9.698, 9.607, 15.246], [2.159, 5.942, 12.48], [6.759, 3.488, 15.07], [1.954, 2.439, 10.991], [8.254, 7.21, 10.984], [6.129, 5.568, 14.918], [2.153, 10.285, 20.235], [6.88, 0.146, 17.979], [4.086, 5.027, 12.727], [6.963, 0.826, 15.068], [8.068, 9.873, 14.075], [2.039, 8.444, 16.08], [0.772, 0.853, 17.92], [3.648, 1.079, 12.499], [1.724, 7.406, 14.093], [9.422, 4.933, 13.302], [5.609, 8.763, 18.522], [4.263, 10.442, 17.912], [7.349, 3.151, 11.412], [9.401, 6.67, 17.111], [7.705, 6.189, 12.842], [7.644, 2.815, 18.619], [6.885, 5.288, 18.064]]}, "structure_after_r2SCAN": {"cell_angstrom": [10.5, 10.5, 29.0], "elements": "O O O O O O Si O O O O Si O Si O O O O O O Si Si O O O Si O O Si Si O O Si O O O Si Si O O O Si O Si O Si O O O O O Si Si Si O O Si Si O Si O Si O Si O O O Si O O O Si O Hf Hf O O Hf O Hf Hf O O Hf O O Hf O O O O O Hf Hf Hf O O O O O O Hf O Hf O O O Hf O Hf O Hf Hf Hf O O Hf O O O O O O Hf O O O O O O O O Hf O O O Hf Hf O O Hf Hf O O Tm O Tm O O O Tm O Tm O O O Po Tm Tm O Po O O O O", "tags": "011100101001001010101011100101000010110010110100011001110010010011011101122211221122222221111111222122221222111221111121211112221121122121222111111111111111111111111", "positions_angstrom": [[5.513, 0.102, 5.348], [9.468, 0.618, 9.569], [9.923, 9.002, 18.1], [6.43, 7.032, 10.026], [1.048, 9.253, 6.111], [4.401, 6.578, 8.236], [4.314, 3.405, 9.493], [0.268, 1.223, 5.306], [2.147, 2.827, 13.951], [9.171, 1.807, 7.293], [7.974, 6.078, 5.178], [8.693, 3.323, 19.141], [6.774, 4.021, 6.157], [9.333, 6.546, 7.92], [8.051, 1.557, 11.596], [2.059, 8.61, 8.425], [1.586, 7.819, 10.784], [5.366, 3.629, 8.238], [9.502, 6.743, 9.472], [2.837, 3.448, 8.798], [5.22, 7.616, 9.188], [8.251, 4.642, 5.957], [-0.406, 3.47, 14.548], [7.24, 3.713, 12.977], [8.319, 9.513, 11.582], [6.03, 10.327, 8.362], [4.247, 4.987, 6.194], [6.746, 0.199, 9.781], [10.263, 1.562, 8.445], [2.564, 8.804, 9.927], [8.074, 7.434, 7.365], [4.642, 2.486, 5.939], [9.298, 1.867, 5.672], [9.106, 3.44, 5.235], [3.784, 0.944, 15.064], [2.879, 0.58, 5.847], [8.2, 0.29, 10.565], [8.82, 7.816, 18.167], [4.71, 0.629, 7.821], [7.489, 8.835, 5.251], [4.336, 1.869, 10.139], [4.408, 0.924, 6.231], [10.185, 6.561, 12.009], [3.052, 1.273, 10.966], [7.22, 0.104, 7.308], [0.91, 2.599, 14.996], [5.75, 8.758, 8.124], [9.016, 5.047, 7.346], [2.831, 7.26, 6.29], [0.707, 1.02, 15.138], [2.464, 10.361, 10.411], [1.318, 0.357, 6.227], [1.547, 7.996, 7.017], [1.53, 3.526, 9.766], [5.272, 2.801, 16.674], [1.253, 5.062, 10.186], [7.268, 7.373, 5.932], [4.265, 6.544, 6.614], [8.873, 4.427, 11.075], [5.257, 3.793, 6.626], [1.049, 0.831, 7.764], [6.239, 6.855, 13.654], [5.643, 7.14, 5.972], [7.098, 10.354, 5.696], [4.581, 4.348, 10.792], [4.1, 8.358, 10.126], [0.276, 7.023, 7.3], [3.536, 1.958, 13.849], [4.986, 6.952, 12.692], [0.197, 2.97, 9.069], [8.124, 0.929, 5.034], [1.052, 6.328, 11.169], [5.153, 4.758, 20.244], [-0.074, 1.961, 23.48], [-0.074, 7.216, 23.478], [5.178, 3.114, 23.901], [8.471, 9.981, 20.212], [5.151, 3.565, 18.579], [8.68, 8.366, 23.902], [8.677, 9.801, 22.374], [-0.195, 0.152, 19.617], [4.907, 7.296, 16.752], [1.671, 8.363, 23.904], [6.926, 7.217, 23.483], [6.925, 0.712, 21.893], [3.425, 0.712, 21.891], [1.676, 4.55, 22.381], [5.176, 8.365, 23.91], [8.676, 5.923, 23.851], [2.92, 6.258, 14.834], [7.236, 8.085, 17.724], [8.652, 7.178, 19.628], [3.524, 0.779, 19.685], [0.356, 10.0, 16.384], [7.001, 0.91, 19.715], [1.202, 5.765, 17.301], [6.929, 3.438, 22.086], [3.426, 5.963, 21.896], [-0.071, 5.954, 21.898], [8.378, 4.502, 20.207], [-0.072, 3.429, 22.089], [3.425, 7.214, 23.482], [5.173, 0.674, 23.848], [1.675, 9.799, 22.373], [4.645, 3.156, 13.744], [-0.074, 8.678, 22.08], [1.679, 5.921, 23.852], [5.178, 4.554, 22.377], [3.059, 7.703, 18.703], [5.222, 0.865, 16.458], [6.703, 8.086, 14.648], [5.176, 9.802, 22.379], [8.68, 4.552, 22.38], [7.014, 6.114, 19.857], [5.234, 2.019, 19.852], [0.01, 6.122, 14.665], [1.722, 4.019, 18.34], [5.176, 10.058, 20.223], [1.674, 3.111, 23.909], [9.097, 1.885, 19.786], [3.426, 3.437, 22.092], [3.576, 5.079, 18.05], [1.903, 4.86, 20.135], [3.588, 6.181, 19.885], [1.226, 3.406, 16.378], [8.675, 0.671, 23.846], [3.427, 8.685, 22.093], [-0.075, 0.704, 21.895], [9.869, 3.869, 18.145], [3.086, 2.586, 18.745], [6.925, 5.964, 21.898], [8.082, 4.816, 15.562], [6.836, 6.482, 16.428], [8.676, 3.113, 23.906], [5.174, 5.923, 23.851], [5.371, 7.253, 19.921], [6.926, 1.968, 23.476], [2.913, 6.876, 16.877], [6.925, 8.685, 22.092], [1.675, 0.669, 23.845], [3.425, 1.964, 23.477], [10.04, 4.927, 16.31], [9.339, 9.526, 15.249], [2.056, 5.912, 12.43], [6.508, 3.365, 14.916], [1.901, 2.456, 10.956], [8.252, 7.368, 10.968], [5.84, 5.604, 14.69], [1.736, 10.297, 20.186], [6.52, 0.152, 17.921], [4.011, 5.107, 12.855], [6.692, 1.007, 15.01], [7.757, 9.902, 14.066], [1.683, 8.402, 15.98], [0.389, 0.831, 17.885], [3.498, 1.053, 12.497], [1.446, 7.337, 14.02], [9.137, 4.984, 13.214], [5.226, 8.772, 18.432], [3.909, 10.481, 17.842], [7.253, 3.357, 11.036], [9.013, 6.638, 17.024], [7.634, 6.521, 12.872], [7.227, 2.83, 18.583], [6.479, 5.289, 18.001]]}, "notes_on_the_results": {"known_limit": "Where our DFT code holds a lanthanide's 4f shell in the core, it uses pslibrary's PAW files with an added f projector. That projector was set by agreement with VASP, so a repeat in VASP isn't wholly independent. "}, "run_times": ["melt and quench of 2 cells with the learned potential PET-MAD, 64 runs (165 atoms): 2,279 to 7,648 s each on 4 vCPUs (AMD EPYC, Intel Xeon).", "r²SCAN relaxation in our DFT code, 127 runs (165 atoms): 363 to 1,879 s each on 16 vCPUs (AMD EPYC, Intel Xeon).", "HSE06 single point in our DFT code, 4 runs (165 atoms): 775 to 1,304 s each on 16 vCPUs (AMD EPYC, Intel Xeon)."]}